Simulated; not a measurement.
{"material": "amorphous Sb₅₄Te₄₆", "family": "infrared chalcogenide glasses", "design": {"base": "Sb", "second": "Te", "second_percent": 46, "third": null, "third_percent": 0, "fourth": null, "fourth_percent": 0}, "nominal_atomic_percent": {"Sb": 54.0, "Te": 46.0}, "method": "One cell of this glass, which learned potentials quenched from the melt and DFT then relaxed. One cell's values scatter about the glass's. The melts were cooled under a load, which was chosen to bring six trial glasses near their measured densities. So fast a quench leaves more disorder than a real glass has, and the composition may really crystallise or unmix. The cells were relaxed in r²SCAN+rVV10 at one k-point, without spin, first by VASP and then more tightly by our DFT code, which moved this cell's atoms by up to 0.11 Å. The density, the neighbours, the spectrum and HSE06's levels are our DFT code's, of the cells as it left them. The moduli, the formation energy and any dielectric constant are VASP's, of the cells as VASP had left them. A cell counts as relaxed if no force is over 0.15 eV/Å. A learned potential proposes how the ions follow a strain or a field, and directions in which it slides are pinned. That can leave one cell's modulus a fifth too high. The moduli are Voigt's averages, an upper bound. Neighbours are counted within 0.4 Å of the sum of their covalent radii but not across four-membered rings, and their means are over the atoms. The mean bond length averages each kind of bond's median. The formation energy is from the elements' crystals and molecules, whose runs had their own cutoff and k-meshes, with no correction. The electrons' responses are plain r²SCAN's. The spectrum is our DFT code's, of independent electrons on a 2×2×2 mesh, with the empty bands raised by HSE06's shift. Tauc's line is fitted where α is 100,000 to 400,000 per cm. The index is at 1550 nm, from that spectrum alone. The index leaves out the defects' absorption, below the Tauc gap or under 0.25 eV in r²SCAN. A nearly gapless cell's index can be a fifth from the others'. In plain r²SCAN this cell's gap is 0.30 eV at Γ, but 0.10 eV on the spectrum's mesh, so a gap at Γ overstates its band gap.", "check_against_measurements": {"summary": "Against measurements on chalcogenide films and glasses, this method's mean error, and its root-mean-square error in a change, were: density 3% low and 4% (32 cases, and 1 with no value); Young's modulus 14% low and 20% (32 cases); index 7% high and 11% (18 cases); dielectric constant κ 4% high and 24% (8 cases, and 2 with no value); Tauc gap 22% low and 29% (27 cases). Over amorphous materials of all sorts, they were 1% high and 2% for 50 bond lengths, and 1% high and 13% for 53 coordination numbers. Between like materials the Tauc gap did no better than predicting no change. There were too few cases to judge dielectric constant κ. No formation energy or thermal conductivity was compared. The check didn't have our DFT code's relaxation, spectra and levels, so the errors with those are untested.", "properties": {"density": {"bar": "met", "least_change_taken_as_resolved": "10%"}, "Young's modulus": {"bar": "missed, with an error in a change of 20%, against a bar of 13% and 44% for predicting no change", "least_change_taken_as_resolved": "22%"}, "refractive index": {"bar": "missed, with an error in a change of 11%, against a bar of 3.5% and 22% for predicting no change", "least_change_taken_as_resolved": "13%"}, "mean bond length": {"bar": "missed, with an error in a change of 2.7% among films, against a bar of 2% and 22% for predicting no change", "least_change_taken_as_resolved": "4%"}, "mean coordination number": {"bar": "missed, with an error in a change of 13% (15% among films), against a bar of 10% and 69% for predicting no change", "least_change_taken_as_resolved": "17%"}}, "failed": {"Tauc gap, between like materials": "an error in a change of 29%, against a bar of 9% and 24% for predicting no change"}}, "atoms_in_the_cell": {"Sb": 54, "Te": 46}, "density_g_per_cm3": 6.015, "mean_coordination": 2.74, "mean_bond_length_angstrom": 2.889, "formation_energy_ev_per_atom": 0.038, "refractive_index": 5.47, "tauc_gap_ev": 0.469, "hse06_gap_between_levels_at_gamma_ev": 0.437, "failures": ["It gave no response to a field. As VASP had left it, its gap in r²SCAN is under 0.25 eV, which is too narrow for a finite field.", "It gave no elastic constants. They came out unstable, which this method's noise can cause."], "structure_from_the_learned_potential": {"cubic_cell_side_angstrom": 14.844, "positions_angstrom": {"Sb": [[2.277, 2.211, 7.299], [1.462, 11.449, 5.312], [13.258, 11.951, 14.646], [9.952, 2.473, 14.498], [7.248, 0.2, 5.93], [6.789, 12.901, 2.231], [7.201, 9.095, 10.742], [7.652, 5.566, 8.364], [7.404, 0.019, 10.398], [12.019, 7.7, 8.958], [12.795, 5.299, 12.47], [5.383, 12.053, 12.78], [10.466, 11.677, 4.229], [8.118, 8.259, 4.368], [13.403, 1.449, 5.691], [0.206, 6.769, 0.839], [11.727, 4.585, 3.287], [3.813, 6.942, 0.336], [13.539, 1.139, 13.284], [14.75, 0.899, 1.656], [1.392, 8.88, 9.164], [12.162, 9.983, 11.023], [2.907, 13.214, 2.206], [4.599, 13.906, 6.379], [2.049, 9.255, 0.56], [0.662, 4.322, 14.199], [9.818, 11.535, 11.889], [9.089, 0.712, 8.108], [6.069, 4.969, 2.856], [5.58, 7.823, 2.605], [13.882, 6.772, 3.465], [3.635, 3.197, 12.153], [1.608, 14.704, 10.475], [8.866, 14.562, 3.499], [11.219, 14.706, 14.531], [11.469, 13.882, 8.623], [5.252, 6.839, 7.391], [5.3, 3.596, 9.821], [8.347, 5.579, 13.944], [1.32, 9.09, 3.414], [14.28, 9.749, 13.026], [11.799, 8.495, 2.324], [8.514, 12.06, 6.329], [3.714, 1.474, 4.899], [14.612, 5.019, 7.713], [6.357, 1.064, 14.29], [10.715, 2.297, 4.998], [13.723, 10.647, 6.45], [5.464, 8.596, 13.488], [6.738, 9.819, 6.412], [10.496, 3.468, 7.653], [3.706, 12.316, 9.268], [10.52, 5.997, 10.759], [12.729, 7.721, 14.306]], "Te": [[12.055, 5.754, 6.682], [0.403, 3.674, 5.211], [4.874, 0.44, 2.049], [12.93, 2.088, 8.454], [8.294, 2.081, 2.057], [10.537, 11.044, 14.598], [5.125, 11.736, 4.536], [2.854, 10.992, 11.656], [3.46, 7.49, 4.562], [5.928, 4.405, 0.04], [2.638, 2.808, 0.85], [10.145, 14.326, 11.454], [0.466, 7.698, 6.731], [4.635, 8.24, 9.761], [10.117, 8.249, 12.388], [1.195, 13.806, 14.841], [6.486, 11.895, 9.343], [7.859, 13.497, 14.319], [4.643, 10.925, 0.504], [12.186, 14.669, 2.363], [2.465, 5.804, 12.484], [10.169, 11.311, 8.491], [4.548, 0.972, 9.03], [1.026, 14.553, 3.982], [4.298, 14.644, 12.737], [13.87, 13.834, 11.487], [6.605, 6.297, 11.712], [0.94, 14.462, 7.708], [3.153, 4.725, 2.949], [3.214, 5.043, 8.185], [10.941, 9.016, 5.22], [3.176, 10.229, 7.284], [14.303, 6.767, 10.412], [9.54, 6.014, 2.242], [7.575, 2.572, 11.723], [12.355, 3.699, 0.659], [12.511, 13.262, 5.938], [8.645, 8.291, 8.358], [7.742, 8.131, 0.245], [8.456, 10.507, 2.488], [6.148, 2.796, 5.659], [11.688, 2.607, 11.725], [1.156, 2.64, 10.865], [13.609, 10.845, 2.426], [8.487, 5.53, 5.646], [14.472, 11.167, 9.179]]}}, "structure_relaxed_by_dft": {"cubic_cell_side_angstrom": 15.089, "positions_angstrom": {"Sb": [[2.508, 1.995, 7.482], [1.551, 11.706, 5.181], [13.317, 11.997, 15.009], [10.247, 2.594, 0.011], [7.548, 0.094, 6.048], [6.898, 13.112, 2.13], [6.957, 9.386, 10.843], [7.85, 5.766, 8.726], [7.73, 15.025, 10.654], [12.378, 7.946, 9.137], [13.262, 5.427, 12.457], [5.278, 12.498, 12.872], [10.55, 11.675, 4.186], [8.307, 8.202, 4.473], [13.892, 1.521, 5.955], [0.171, 6.88, 0.93], [11.513, 4.771, 3.534], [3.784, 7.201, 0.518], [13.712, 1.195, 13.541], [15.018, 0.922, 1.681], [1.309, 9.322, 9.119], [12.217, 10.13, 11.344], [2.889, 13.352, 2.232], [4.878, 14.062, 6.365], [1.968, 9.417, 0.8], [0.744, 4.456, 14.572], [9.901, 11.734, 12.167], [9.276, 0.875, 8.272], [6.254, 5.113, 2.769], [5.645, 7.993, 2.638], [13.915, 6.675, 3.479], [3.604, 3.317, 12.304], [1.579, 14.923, 10.86], [9.008, 14.655, 3.507], [11.448, 15.03, 14.942], [11.63, 14.208, 8.688], [5.456, 6.882, 7.552], [5.329, 3.686, 9.979], [8.271, 5.762, 14.062], [1.319, 9.114, 3.662], [14.354, 9.858, 13.309], [11.873, 8.434, 2.292], [8.699, 12.151, 6.374], [3.941, 1.41, 4.993], [15.055, 5.1, 7.82], [6.48, 1.132, 14.437], [11.185, 2.187, 5.168], [13.965, 11.11, 6.247], [5.273, 8.754, 13.625], [6.919, 9.915, 6.495], [10.867, 3.646, 7.642], [3.778, 12.581, 9.16], [10.884, 6.166, 10.898], [12.921, 7.666, 14.515]], "Te": [[12.5, 5.935, 6.912], [0.535, 3.796, 5.331], [4.96, 0.231, 2.033], [13.288, 2.226, 8.647], [8.501, 2.024, 2.269], [10.569, 11.224, 14.88], [5.456, 11.948, 4.56], [2.792, 11.43, 11.59], [3.644, 7.783, 4.679], [5.952, 4.522, 0.008], [2.756, 2.941, 0.994], [10.394, 14.484, 11.623], [0.652, 7.795, 6.808], [4.511, 8.351, 9.778], [10.303, 8.353, 12.585], [1.161, 13.981, 0.073], [6.536, 11.974, 9.37], [7.878, 13.77, 14.385], [4.6, 11.104, 0.246], [12.561, 14.805, 2.405], [2.411, 5.864, 12.705], [10.346, 11.636, 8.582], [4.708, 1.029, 9.187], [1.118, 14.795, 3.995], [4.202, 15.066, 13.105], [14.042, 14.139, 11.729], [6.518, 6.445, 11.828], [1.098, 14.638, 8.01], [3.345, 4.654, 3.088], [3.479, 4.922, 8.102], [11.033, 9.002, 5.192], [3.209, 10.485, 7.213], [14.705, 7.057, 10.486], [9.375, 6.098, 2.105], [7.669, 2.441, 12.001], [12.576, 3.855, 1.114], [12.59, 13.599, 5.938], [8.661, 8.527, 8.628], [7.668, 8.312, 0.028], [8.509, 10.458, 2.61], [6.422, 2.678, 5.698], [11.817, 2.82, 12.226], [1.155, 2.621, 11.075], [13.689, 10.754, 2.479], [8.749, 5.463, 6.029], [14.437, 11.411, 9.039]]}}, "structure_as_vasp_had_left_it": {"cubic_cell_side_angstrom": 15.093, "positions_angstrom": {"Sb": [[2.512, 2.045, 7.446], [1.545, 11.7, 5.153], [13.306, 11.994, 15.006], [10.275, 2.601, 15.079], [7.556, 0.101, 6.034], [6.904, 13.071, 2.107], [6.959, 9.435, 10.854], [7.854, 5.786, 8.766], [7.675, 15.047, 10.66], [12.388, 7.969, 9.132], [13.273, 5.449, 12.462], [5.262, 12.548, 12.884], [10.571, 11.698, 4.193], [8.308, 8.202, 4.472], [13.883, 1.487, 5.983], [0.122, 6.851, 0.907], [11.515, 4.751, 3.545], [3.792, 7.17, 0.492], [13.748, 1.195, 13.54], [15.036, 0.873, 1.655], [1.33, 9.347, 9.13], [12.227, 10.143, 11.333], [2.882, 13.292, 2.261], [4.878, 14.087, 6.357], [1.9, 9.332, 0.801], [0.747, 4.431, 14.544], [9.893, 11.744, 12.143], [9.247, 0.895, 8.285], [6.252, 5.12, 2.771], [5.644, 8.006, 2.633], [13.951, 6.644, 3.505], [3.634, 3.318, 12.316], [1.617, 14.931, 10.861], [9.014, 14.634, 3.491], [11.468, 15.025, 14.924], [11.614, 14.243, 8.724], [5.466, 6.902, 7.563], [5.373, 3.676, 9.993], [8.274, 5.769, 14.065], [1.283, 9.065, 3.683], [14.357, 9.837, 13.321], [11.893, 8.42, 2.352], [8.699, 12.166, 6.374], [3.96, 1.435, 4.961], [15.064, 5.098, 7.876], [6.484, 1.148, 14.485], [11.172, 2.181, 5.175], [13.963, 11.11, 6.253], [5.262, 8.778, 13.614], [6.928, 9.912, 6.504], [10.858, 3.653, 7.65], [3.778, 12.611, 9.125], [10.889, 6.169, 10.883], [12.864, 7.666, 14.513]], "Te": [[12.524, 5.927, 6.912], [0.58, 3.75, 5.399], [4.955, 0.183, 2.034], [13.283, 2.225, 8.676], [8.51, 2.001, 2.239], [10.55, 11.217, 14.865], [5.47, 11.956, 4.555], [2.768, 11.468, 11.561], [3.628, 7.728, 4.672], [5.952, 4.508, 0.004], [2.747, 2.924, 0.981], [10.378, 14.504, 11.62], [0.661, 7.788, 6.827], [4.512, 8.384, 9.784], [10.287, 8.362, 12.565], [1.147, 13.879, 0.085], [6.55, 12.007, 9.352], [7.864, 13.769, 14.355], [4.56, 11.133, 0.226], [12.559, 14.794, 2.399], [2.429, 5.882, 12.71], [10.354, 11.65, 8.588], [4.761, 1.019, 9.172], [1.126, 14.803, 4.006], [4.166, 0.029, 13.144], [14.073, 14.137, 11.725], [6.511, 6.473, 11.83], [1.115, 14.673, 7.994], [3.297, 4.717, 3.05], [3.493, 4.935, 8.144], [11.048, 9.011, 5.212], [3.214, 10.49, 7.187], [14.72, 7.097, 10.501], [9.347, 6.059, 2.115], [7.68, 2.459, 12.04], [12.606, 3.839, 1.127], [12.587, 13.601, 5.947], [8.673, 8.555, 8.633], [7.656, 8.321, 0.034], [8.552, 10.442, 2.6], [6.445, 2.699, 5.681], [11.836, 2.828, 12.235], [1.179, 2.633, 11.081], [13.68, 10.763, 2.491], [8.756, 5.472, 6.058], [14.444, 11.431, 9.048]]}}, "run_times": ["melt and quench on a learned NEP in LAMMPS, and an anneal on PET-MAD-S 1.6, 6 runs (100 atoms): 1,356 to 1,401 s each on 4 vCPUs (AMD EPYC).", "r²SCAN+rVV10 relaxation in our DFT code, 6 runs (100 atoms): 61 to 158 s each on 8 vCPUs (AMD EPYC).", "r²SCAN optical spectrum and HSE06 levels in our DFT code, 6 runs (100 atoms): 124 to 224 s each on 16 vCPUs (AMD EPYC)."]}